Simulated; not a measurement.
{"title": "Condensation, on amorphous SiO₂ with 4.1 OH per nm²: first TaCl₅ binds at O–H and loses Cl as HCl; then H₂O replaces the grafted group's Cl with OH, releasing HCl (four times); and in this step the grafted group loses OH as H₂O to another O–H", "sort": "condensation", "process": "Steps of this sort occur in a film's cross-linking during atomic layer deposition. These molecules and this surface are one of many combinations that were calculated for comparison, and need not be a working process.", "equation": "O–H* + O–Ta(OH)₄* → (O)₂Ta(OH)₃* + H₂O", "notation": "A star marks what is bound to the surface. The atoms before a grafted atom count the surface's hydrogens that its ligands have taken, and it may be bonded to more.", "surface": "amorphous SiO₂ with 4.1 OH per nm², carrying the product of O–H* + TaCl₅ → O–TaCl₄* + HCl, and then of O–TaCl₄* + H₂O → O–TaCl₃(OH)* + HCl, and then of O–TaCl₃(OH)* + H₂O → O–TaCl₂(OH)₂* + HCl, and then of O–TaCl₂(OH)₂* + H₂O → O–TaCl(OH)₃* + HCl, and then of O–TaCl(OH)₃* + H₂O → O–Ta(OH)₄* + HCl. Its Ta atom is bonded to one O and one OH of the face's own", "molecules": ["TaCl₅, tantalum pentachloride", "H₂O, water"], "series": [{"series": "on several surfaces: first TaCl₅ binds at X–H and loses Cl as HCl; then H₂O replaces the grafted group's Cl with OH, releasing HCl (four times); and in this step the grafted group loses OH as H₂O to another X–H", "what_changes": "the surface", "here": "amorphous SiO₂ with 4.1 OH per nm²"}], "method": {"slab": "The slab was cut from a glass that the learned potential PET-MAD-S 1.6 quenched from the melt, and that r²SCAN+rVV10 relaxed to zero stress. Its lower part is held, and the cut bonds there are capped with H or OH. That potential chose which silanols to condense, and annealed the top, and r²SCAN+rVV10 then chose among several forms. This is one patch of 1.5 nm² of one glass, whose sites differ from each other and from other patches'. It has strained small rings, and hollows about 5 Å deep. The first exchange was kept to silanols with another Si's within 3.2 Å, so that a second is in reach. For this record DFT relaxed all but the 34 held atoms of the slab's 109 (TaSi₂₉H₁₅O₆₄), in a periodic cell of 12.05 by 12.04 Å at 91° (1.45 nm²) that is 27.5 Å high. Any DFT that went into making the slab beforehand, as for its lattice constants, was done in our DFT code, another plane-wave PAW code.", "dft": "Plane-wave PAW DFT in VASP 6.6.1, with a cutoff of 500 eV, the Γ point alone, Gaussian smearing of 0.01 eV and a dipole correction. Each gas is one molecule in a box, at the same cutoff. The PAW datasets are VASP's H_GW, O_GW_new, Si and Ta_sv_GW, whose projectors are applied in real space on slabs. Structures were converged on r²SCAN+rVV10's own forces, to 0.03 eV/Å unless a doubt says otherwise, by our optimiser, in which a learned potential only chooses the next point. Each energy is then a single point from a fresh start, with its total moment held at a whole number. Where a closed shell on a slab had orbitals that polarise easily, or a narrow gap, a start with opposed moments was tried too, and a triplet if that won, if the gap was narrow or, in r²SCAN+rVV10, if one atom had filled and empty levels close together. A molecule with a small gap was tried at other total moments. Other methods began from r²SCAN+rVV10's moments, and on a slab kept an open shell's total. The lowest state is given, and that search can miss a lower one. The values in HSE06-D3(BJ), rev-vdW-DF2 and RPBE are such single points on r²SCAN+rVV10's structures, and not those methods' own minima or saddles. RPBE has no dispersion term, so can put a state that dispersion binds, as it does a large adsorbed molecule, far too high. Short launches in RPBE start each run, seed its spins, and print the charges of r²SCAN+rVV10's orbitals, which they then hold still. Their energies and forces, of which VASP can warn, aren't used.", "search": "Paths were searched with the potential PET-MAD (PET-MAD-S 1.6, learned from r²SCAN without spin), with D3(BJ) added. From 15 choices of reacting atoms it relaxed 202 poses with the bonds half made, tried to climb from 32 of them to saddles, and drove the bonds from 20 other starts, and found 46 paths, repeats included. The choices were of these sorts: at an OH bonded to one Si and one Ta, with that group's own hydrogen; at an OH bonded to one Si, with that group's own hydrogen; at an OH bonded to one Si and one Ta, with the proton of a neighbour, an OH bonded to one Si. A second learned potential made 192 further searches for saddles. 9 of the lowest paths were then tried in DFT. The record gives one that runs downhill from the gas if there is one, and otherwise the lowest, preferring those without side reactions. Each saddle has a negative curvature in DFT, and was followed down on both sides. A lower path, or another reaction altogether, may exist.", "clusters": "A value “on a cluster” is the slab's in HSE06-D3(BJ), plus the named method's less HSE06-D3(BJ)'s on H9O6SiTa, which is cut from each structure around the reacting atoms, with H on its 4 cut bonds. A gas is its own cluster. Those runs are PySCF's, all-electron and scalar-relativistic (X2C), with density fitting and no counterpoise correction. The functionals are in x2c-TZVPPall with added diffuse functions, and the VV10 and rVV10 terms are evaluated on densities that were converged without them. Whatever the cluster leaves out, such as most of a molecule's binding by dispersion, stays the hybrid's. As a test of the cut, the change from r²SCAN+rVV10 to HSE06-D3(BJ) in the barrier differs by 0.00 eV between cluster and slab, or 0% of that value. In six other cases, ωB97M-V's values on a cluster lay a mean 0.07 eV (6%) from its values on the whole slab in our DFT code, mostly binding more, and 0.19 eV (25%) for one adsorption.", "zero_point_terms": "They are harmonic, from the vibrations of 13 atoms at and around the reacting bonds, with all the others held. Each is for r²SCAN+rVV10's own states, and needn't suit a method whose value is between others. DFT's are from central differences of 0.03 Å, which soften the turning of an X–H, so that a free H₂'s or HF's reads up to about 200i cm⁻¹. "}, "known_errors": ["This sort of step hasn't been checked against measurements. Where 17 of our saddles' energies from the gas were set against experiments, mostly for small molecules on silicon and metals, r²SCAN+rVV10 was off by 0.38 eV on average (70% of their mean size), and too low in 16. On the same structures the error was 0.30 eV (55%) in rev-vdW-DF2, 0.28 eV (51%) in RPBE. These checks, and any counts of repeated searches, are from calculations in our DFT code, another code. On our DFT code's structures for 81 cases, VASP's barriers and energies differed from that code's by a mean 0.016 eV in r²SCAN+rVV10 (1.4% of their mean size), by 0.009 eV or less in HSE06-D3(BJ) and RPBE (under 1%), and by 0.031 eV in rev-vdW-DF2 (3%). In the 38 quickest of 64 cases that were repeated whole, r²SCAN+rVV10's values differed by a median 0.013 eV (1%). But three of those searches ended with another path or site, and had values up to fourfold, or 1.5 eV, apart.", "In 97 random steps of this kind, searched with one potential, a second search with twice the tries found a path more than 0.1 eV lower, or one with no barrier, in 16, where barriers averaged 0.9 eV. Three slower ones hadn't ended, and neither search can find a mechanism that wasn't among its routes.", "In our DFT code, a finer k-mesh moved barriers and reaction energies by under 0.01 eV on average (under 1%), and by 0.17 eV at most.", "Energies are electronic ones, extrapolated to no smearing, with no zero-point, thermal or entropy terms and no spin–orbit coupling. They hold for this slab and coverage, and the slab's size wasn't varied for this case."], "reacting_bonds": {"site_and_mechanism": "at an OH bonded to one Si and one Ta, with that group's own hydrogen", "bonds_to_form": ["H101–O100"], "bonds_to_break": ["O95–H101"], "bonds_free_to_break_or_stay": ["Ta99–O100"]}, "outcome": "One saddle was found on the path. The path's largest rise is from the path's end to the products apart.", "values": [{"quantity": "barrier", "definition": "The energy of the saddle less that of the surface before the step.", "eV": {"r²SCAN+rVV10": 0.55, "HSE06-D3(BJ)": 0.57, "rev-vdW-DF2": 0.53, "RPBE": 0.55, "ωB97M-V on a cluster": 0.65}, "agreement": "The slab's 3 methods with dispersion span 0.04 eV, or 7% of r²SCAN+rVV10's value.", "zero_point_term_to_add_eV": {"r²SCAN+rVV10": -0.1}}, {"quantity": "reverse barrier", "definition": "The energy of the saddle less that of the path's end.", "eV": {"r²SCAN+rVV10": 0.57, "HSE06-D3(BJ)": 0.6, "rev-vdW-DF2": 0.53, "RPBE": 0.57, "ωB97M-V on a cluster": 0.69}, "agreement": "The slab's 3 methods with dispersion span 0.07 eV, or 12% of r²SCAN+rVV10's value.", "zero_point_term_to_add_eV": {"r²SCAN+rVV10": -0.1}}, {"quantity": "largest rise", "definition": "Each method's own largest rise from one state to a later one, between the reactants and the products, among the states that it calculated. In r²SCAN+rVV10 it's from the path's end to the products apart.", "eV": {"r²SCAN+rVV10": 0.77, "HSE06-D3(BJ)": 0.58, "rev-vdW-DF2": 0.58, "RPBE": 0.55, "ωB97M-V on a cluster": 0.67}, "agreement": "The slab's 3 methods with dispersion span 0.19 eV, or 25% of r²SCAN+rVV10's value.", "zero_point_term_to_add_eV": {"r²SCAN+rVV10": -0.13}}, {"quantity": "reaction energy", "definition": "The energy of the products apart less that of the surface before the step. It's negative where the step releases energy. The surface after was relaxed from this path's end, and may not be in its lowest form.", "eV": {"r²SCAN+rVV10": 0.75, "HSE06-D3(BJ)": 0.56, "rev-vdW-DF2": 0.58, "RPBE": -0.12, "ωB97M-V on a cluster": 0.63}, "agreement": "The slab's 3 methods with dispersion agree on the sign, and span 0.19 eV, or 25% of r²SCAN+rVV10's value. RPBE, without dispersion, has the opposite sign to r²SCAN+rVV10.", "zero_point_term_to_add_eV": {"r²SCAN+rVV10": -0.13}}, {"quantity": "reaction energy before anything leaves", "definition": "The energy of the path's end less that of the surface before the step.", "eV": {"r²SCAN+rVV10": -0.02, "HSE06-D3(BJ)": -0.03, "rev-vdW-DF2": 0.0, "RPBE": -0.02, "ωB97M-V on a cluster": -0.04}, "agreement": "The slab's 3 methods with dispersion span 0.03 eV.", "zero_point_term_to_add_eV": {"r²SCAN+rVV10": 0.0}}, {"quantity": "desorption energy of what leaves", "definition": "The energy of the products apart less that of the path's end. It includes the surface's relaxation afterwards, and no barrier to it was searched for.", "eV": {"r²SCAN+rVV10": 0.77, "HSE06-D3(BJ)": 0.58, "rev-vdW-DF2": 0.58, "RPBE": -0.09, "ωB97M-V on a cluster": 0.67}, "agreement": "The slab's 3 methods with dispersion agree on the sign, and span 0.19 eV, or 25% of r²SCAN+rVV10's value. RPBE, without dispersion, has the opposite sign to r²SCAN+rVV10.", "zero_point_term_to_add_eV": {"r²SCAN+rVV10": -0.13}}], "rate_constants": {"about": "log₁₀ of rates in s⁻¹ over one saddle at one site, by harmonic transition-state theory. Each takes its method's energies, and r²SCAN+rVV10's quantum vibrations of the atoms that the zero-point terms cover, with those under 50 cm⁻¹ raised to that. The spread is that of the methods with dispersion. It isn't the whole error, since tunnelling, other paths, anharmonic motion and the other atoms' entropy are left out. None is given where a barrier is too low for the theory, or from a molecule that the method binds by under 3kT. They haven't been checked against measurements, and aren't rates of growth or etching.", "tables": [{"of": "From the surface before the step over the saddle. The products lie above this saddle, so the whole step can be far slower.", "rates": [{"celsius": 100, "log10_per_second": {"r²SCAN+rVV10": 6.4, "HSE06-D3(BJ)": 6.1, "rev-vdW-DF2": 6.7, "RPBE": 6.5, "ωB97M-V on a cluster": 5.0}, "spread_in_decades": 1.7}, {"celsius": 200, "log10_per_second": {"r²SCAN+rVV10": 7.7, "HSE06-D3(BJ)": 7.5, "rev-vdW-DF2": 8.0, "RPBE": 7.8, "ωB97M-V on a cluster": 6.6}, "spread_in_decades": 1.4}, {"celsius": 300, "log10_per_second": {"r²SCAN+rVV10": 8.6, "HSE06-D3(BJ)": 8.4, "rev-vdW-DF2": 8.8, "RPBE": 8.6, "ωB97M-V on a cluster": 7.6}, "spread_in_decades": 1.2}, {"celsius": 400, "log10_per_second": {"r²SCAN+rVV10": 9.2, "HSE06-D3(BJ)": 9.0, "rev-vdW-DF2": 9.3, "RPBE": 9.2, "ωB97M-V on a cluster": 8.4}, "spread_in_decades": 0.9}]}, {"of": "Backwards from the path's end over the saddle. The molecule can desorb instead, so this doesn't rank gases by how readily they react.", "rates": [{"celsius": 100, "log10_per_second": {"r²SCAN+rVV10": 6.1, "HSE06-D3(BJ)": 5.7, "rev-vdW-DF2": 6.6, "RPBE": null, "ωB97M-V on a cluster": 4.4}, "spread_in_decades": 2.2}, {"celsius": 200, "log10_per_second": {"r²SCAN+rVV10": 7.4, "HSE06-D3(BJ)": 7.1, "rev-vdW-DF2": 7.8, "RPBE": null, "ωB97M-V on a cluster": 6.1}, "spread_in_decades": 1.7}, {"celsius": 300, "log10_per_second": {"r²SCAN+rVV10": 8.3, "HSE06-D3(BJ)": 8.0, "rev-vdW-DF2": 8.6, "RPBE": null, "ωB97M-V on a cluster": 7.2}, "spread_in_decades": 1.4}, {"celsius": 400, "log10_per_second": {"r²SCAN+rVV10": 8.9, "HSE06-D3(BJ)": 8.6, "rev-vdW-DF2": 9.2, "RPBE": null, "ωB97M-V on a cluster": 7.9}, "spread_in_decades": 1.3}]}]}, "notes": ["A separate search over sites and conformers found no product of this equation alone that lies more than 0.05 eV below this path's.", "HSE06-D3(BJ)'s exact exchange is on VASP's coarser grid (PRECFOCK = Fast). "], "states": {"about": "All of these are r²SCAN+rVV10's, unless a key names another method. An atom's number is its place in the cell, and a bonded neighbour is any atom within about 1.3 times the sum of the covalent radii, which at a saddle can be a mere contact. Energies count from the surface before the step, with any arriving gas far away. An imaginary wavenumber is from DFT's curvature along a direction that the optimiser's model gave, so its size is roughly a lower limit. Stiff vibrations are the harmonic ones above 1300 cm⁻¹, of the atoms around the reacting bonds alone. A slab's gap and edges are those of the whole thin slab at its k-points, surface states and underside included, so they aren't the material's own. Where a molecule has no bound empty level, its LUMO is a state of its box. The dipole is the whole cell's, and is positive where its positive end is on top. Bader's charges are from VASP's smooth valence density, in basins that critic2 found, and in tests lay up to 0.23 e from those of our DFT code (about 6% of Si's, and 10% of H's). ", "in_order": [{"state": "the surface before the step", "is": "a minimum", "energy_eV": 0.0, "lengths_Å": {"H101–O100": 3.13, "O95–H101": 0.98, "Ta99–O100": 1.95}, "stiff_vibrations_per_cm": [3400, 3558, 3766, 3816, 3855], "bonded_neighbours_Å": {"O95": "H101 0.98, Si72 1.64, Ta99 2.32", "Ta99": "O108 1.88, O103 1.90, O100 1.95, O96 1.95, O105 2.01, O95 2.32", "O100": "H102 0.97, Ta99 1.95", "H101": "O95 0.98"}, "bader_charges_e": {"O95": -1.48, "Ta99": 3.0, "O100": -1.26, "H101": 0.69}, "gap_eV": {"r²SCAN+rVV10": 5.95, "HSE06-D3(BJ)": 7.09}, "band_edges_from_the_vacuum_eV": {"r²SCAN+rVV10": {"highest_filled": -7.83, "lowest_empty": -1.88}, "HSE06-D3(BJ)": {"highest_filled": -8.73, "lowest_empty": -1.64}}, "dipole_e_Å": -0.44}, {"state": "the path's start", "is": "a minimum", "energy_eV": 0.0, "lengths_Å": {"H101–O100": 3.13, "O95–H101": 0.98, "Ta99–O100": 1.95}}, {"state": "the saddle", "is": "a saddle", "energy_eV": 0.55, "lengths_Å": {"H101–O100": 1.26, "O95–H101": 1.18, "Ta99–O100": 2.14}, "angles_deg": {"O95–H101–O100": 143, "Ta99–O100–H101": 77}, "imaginary_wavenumber_per_cm": 820, "stiff_vibrations_per_cm": [1374, 1753, 3560, 3599, 3796, 3855], "bonded_neighbours_Å": {"O95": "H101 1.18, Si72 1.61, Ta99 2.19", "Ta99": "O103 1.87, O108 1.88, O96 1.93, O105 1.99, O100 2.14, O95 2.19, H101 2.22", "O100": "H102 0.97, Ta99 2.14", "H101": "O95 1.18, Ta99 2.22"}, "bader_charges_e": {"O95": -1.49, "Ta99": 2.99, "O100": -1.29, "H101": 0.64}, "gap_eV": {"r²SCAN+rVV10": 5.58, "HSE06-D3(BJ)": 6.82}, "dipole_e_Å": -0.16}, {"state": "the path's end", "is": "a minimum", "energy_eV": -0.02, "lengths_Å": {"H101–O100": 0.97, "O95–H101": 2.52, "Ta99–O100": 2.37}, "stiff_vibrations_per_cm": [1684, 3142, 3703, 3706, 3819, 3890], "bonded_neighbours_Å": {"O95": "Si72 1.59, Ta99 1.95", "Ta99": "O103 1.88, O108 1.91, O96 1.94, O95 1.95, O105 2.00, O100 2.37", "O100": "H101 0.97, H102 1.00, Ta99 2.37", "H101": "O100 0.97"}, "bader_charges_e": {"O95": -1.45, "Ta99": 3.02, "O100": -1.32, "H101": 0.65}, "gap_eV": {"r²SCAN+rVV10": 5.72, "HSE06-D3(BJ)": 6.94}, "dipole_e_Å": -0.33}, {"state": "the surface after the step", "is": "a minimum", "stiff_vibrations_per_cm": [3503, 3817, 3932], "bonded_neighbours_Å": {"O95": "Si72 1.60, Ta99 1.94", "Ta99": "O103 1.88, O108 1.89, O96 1.90, O95 1.94, O105 1.95"}, "bader_charges_e": {"O95": -1.43, "Ta99": 2.97}, "gap_eV": {"r²SCAN+rVV10": 5.63, "HSE06-D3(BJ)": 6.87}, "band_edges_from_the_vacuum_eV": {"r²SCAN+rVV10": {"highest_filled": -7.56, "lowest_empty": -1.93}, "HSE06-D3(BJ)": {"highest_filled": -8.48, "lowest_empty": -1.61}}, "dipole_e_Å": 0.05}, {"state": "the leaving gas", "is": "a molecule of H₂O", "lengths_Å": {"H101–O100": 0.96}, "stiff_vibrations_per_cm": [1637, 3783, 3887], "bonded_neighbours_Å": {"O100": "H102 0.96, H101 0.96", "H101": "O100 0.96"}, "bader_charges_e": {"O100": -1.24, "H101": 0.62}, "homo_lumo_gap_eV": {"r²SCAN+rVV10": 7.19, "HSE06-D3(BJ)": 7.96}}]}, "structures": {"about": "Positions in Å of the reacting groups and the atoms that hold them, with the vacuum along +z. The slab is periodic in its plane, so two bonded atoms may be printed a cell apart. The minima and saddles are r²SCAN+rVV10's.", "the path's start": "Si72 8.26 6.32 14.66; O95 8.28 4.79 15.24; O96 7.39 2.53 16.24; Ta99 8.41 3.79 17.34; O100 10.05 3.07 16.59; H101 7.89 4.16 14.59; H102 10.71 3.65 16.16; O103 6.96 4.99 17.65; O105 9.62 5.35 17.70; O108 8.38 2.88 18.98", "the saddle": "Si72 8.32 6.27 14.65; O95 8.48 4.83 15.35; O96 7.39 2.59 16.25; Ta99 8.26 3.93 17.33; O100 9.92 3.23 16.19; H101 9.36 4.04 15.40; H102 10.75 3.73 16.30; O103 6.89 5.18 17.57; O105 9.71 5.12 17.97; O108 8.15 2.91 18.91", "the path's end": "Si72 8.27 6.40 14.69; O95 8.42 5.02 15.48; O96 7.47 2.64 16.22; Ta99 8.24 4.13 17.20; O100 10.19 3.20 16.24; H101 9.94 3.02 15.32; H102 10.81 3.97 16.13; O103 6.73 5.13 17.69; O105 9.67 5.33 17.89; O108 8.43 3.05 18.76"}, "run_times": ["search for the lowest product with the learned potential PET-MAD and D3(BJ), 6 runs (107 to 111 atoms): 336 to 619 s each on 16 vCPUs (AMD EPYC, Intel Xeon).", "first guesses at the step's saddles with the learned potential PET-MAD and D3(BJ), 6 runs (107 to 111 atoms): 359 to 753 s each on 16 vCPUs (AMD EPYC, Intel Xeon).", "relaxations with a learned potential, and not DFT, 6 runs (105 to 109 atoms): 23 to 49 s each on one shared H100.", "checks of the proposed structures with the learned potential PET-MAD and D3(BJ), 7 runs (107 to 111 atoms): 36 to 107 s each on 8 vCPUs (AMD EPYC, Intel Xeon).", "search for the step's paths with the learned potential PET-MAD and D3(BJ) (109 atoms): 2,904 s on 16 vCPUs (Intel Xeon).", "searches for saddles and their ends with a learned potential, and not DFT, 3 runs (109 atoms): 31 to 362 s each on one shared H100.", "single points of a molecule or a capped cluster in HSE06-D3(BJ), ωB97M-V, r²SCAN+rVV10, in a triple-zeta basis, in PySCF, 5 runs (3 to 17 atoms): 10 to 242 s each on 8 vCPUs (AMD EPYC)."]}